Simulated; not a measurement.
{"title": "Si₂H₅* + H* → SiH₂* + SiH₄(g), at two neighbouring atoms of a step's edge (Si–Si₂H₅ and Si–H) on otherwise H-covered Si(001)-2×1 with unrebonded SB steps", "sort": "elimination from an adsorbed fragment", "process": "epitaxy on Si from the vapour, or its doping, pretreatment or contamination", "equation": "Si₂H₅* + H* → SiH₂* + SiH₄(g)", "surface": "H-covered Si(001)-2×1 with unrebonded SB steps: a strip of the top layer, three dimers long, that repeats every eight surface spacings. The steps cross its dimer rows, and each atom of their edges keeps a dangling bond. Each dangling bond bears H, except at the reacting site. The site is two neighbouring atoms of a step's edge (Si and Si), of which the first bears Si₂H₅ and the second H. In the equation, * marks a group on the surface.", "series": [{"series": "elimination from an adsorbed fragment, as the face changes (reaction: Si₂H₅* + H* → SiH₂* + SiH₄(g); crystal: Si; cover of the other sites: H)", "what_changes": "the face", "here": "(001)-2×1 with unrebonded SB steps, at two neighbouring atoms of a step's edge (Si–Si₂H₅ and Si–H)"}, {"series": "elimination from an adsorbed fragment, as the reaction changes (crystal: Si; face: (001)-2×1 with unrebonded SB steps; cover of the other sites: H; site: two neighbouring atoms of a step's edge)", "what_changes": "the reaction", "here": "Si₂H₅* + H* → SiH₂* + SiH₄(g), at two neighbouring atoms of a step's edge (Si–Si₂H₅ and Si–H)"}], "method": {"slab": "The slab has 7 atomic layers, and was built at the bulk's r²SCAN+rVV10 lattice constants. Its lowest two layers are held, as is the underside's ending of H. The top's reconstruction and cover were chosen, and weren't tested against others. For this record DFT relaxed all but the 128 held atoms of the slab's 310 (Si₂₀₆H₁₀₄), in a periodic cell of 15.37 by 30.75 Å at 90° (4.73 nm²) that is 25 Å high.", "dft": "Plane-wave PAW DFT in our DFT code, with a cutoff of 510 eV (around which the plane waves fade out), the single k-point (0.25, 0.25), Gaussian smearing of 0.02 eV and a dipole correction. Each gas is one molecule in a box, at the same cutoff. Structures were converged on r²SCAN+rVV10's own forces, to 0.03 eV/Å unless a doubt says otherwise, by our optimiser, in which a learned potential only chooses the next point. Each energy is then a single point with a search for lower electronic states, magnetic ones included. The values in HSE06-D3(BJ), rev-vdW-DF2 and RPBE are such single points on r²SCAN+rVV10's structures, and not those methods' own minima or saddles. RPBE has no dispersion term, so can put a state that dispersion binds, as it does a large adsorbed molecule, far too high.", "search": "Paths were searched with the potential PET-MAD (PET-MAD-S 1.6, learned from r²SCAN without spin), with D3(BJ) added. From 2 choices of reacting atoms it relaxed 95 poses with the bonds half made, tried to climb from 9 of them to saddles, and drove the bonds from 10 other starts, and found 10 paths, repeats included. The choices were of these sorts: the group's SiH₃ leaves with the other site's H; the group's SiH₃ leaves with the other site's H, and its Si atom bonds to that site. 3 of the lowest paths were then tried in DFT. The record gives one that runs downhill from the gas if there is one, and otherwise the lowest, preferring those without side reactions. Each saddle has a negative curvature in DFT, and was followed down on both sides. A lower path, or another reaction altogether, may exist.", "clusters": "A value “on a cluster” is the slab's in HSE06-D3(BJ), plus the named method's less HSE06-D3(BJ)'s on H16Si8, which is cut from each structure around the reacting atoms, with H on its 8 cut bonds. A gas is its own cluster. Those runs are our DFT code's, all-electron and scalar-relativistic, with the functionals in x2c-TZVPPall with added diffuse functions, and with no counterpoise correction. CCSD(T) is on restricted Hartree–Fock orbitals, with a frozen core and frozen natural orbitals, in x2c-TZVPPall, and MP2 adds the step to x2c-QZVPPall with diffuse functions, without extrapolating. Whatever the cluster leaves out, such as most of a molecule's binding by dispersion, stays the hybrid's. As a test of the cut, the change from r²SCAN+rVV10 to HSE06-D3(BJ) in the barrier differs by 0.03 eV between cluster and slab, or 1% of that value.", "zero_point_terms": "They are harmonic, from the vibrations of 14 atoms at and around the reacting bonds, with all the others held. Each is for r²SCAN+rVV10's own states, and needn't suit a method whose value is between others."}, "known_errors": ["This sort of step hasn't been checked against measurements. Where 17 of our saddles' energies from the gas were set against experiments, mostly for small molecules on silicon and metals, r²SCAN+rVV10 was off by 0.38 eV on average (70% of their mean size), and too low in 16. On the same structures the error was 0.30 eV (55%) in rev-vdW-DF2, 0.28 eV (51%) in RPBE.", "In 94 random steps of this kind, a second search with two to four times the tries found a path more than 0.1 eV lower, or one with no barrier, in 6, where barriers averaged 1.0 eV. Six slower ones hadn't ended, and neither search can find a mechanism that wasn't among its routes.", "On our structures, mostly of non-metals, VASP's single points repeated 133 of r²SCAN+rVV10's barriers to 0.008 eV on average (1% of their mean size), and 159 reaction energies to 0.012 eV (1%). A finer k-mesh moved such values by under 0.01 eV on average (under 1%), and by 0.17 eV at most.", "Energies are electronic ones, extrapolated to no smearing, with no zero-point, thermal or entropy terms and no spin–orbit coupling. They hold for this slab and coverage, and the slab's size wasn't varied for this case."], "doubts": ["Some of these results are doubtful; see the notes after them."], "reacting_bonds": {"site_and_mechanism": "the group's SiH₃ leaves with the other site's H", "bonds_to_form": ["Si305–H303"], "bonds_to_break": ["Si304–Si305", "Si28–H303"]}, "outcome": "One saddle was found on the path.", "values": [{"quantity": "barrier", "definition": "The energy of the saddle less that of the surface before the step. The path itself starts 0.05 eV above the latter, and no barrier between those two was calculated.", "eV": {"r²SCAN+rVV10": 2.69, "CCSD(T) on a cluster": 2.85, "HSE06-D3(BJ)": 2.63, "rev-vdW-DF2": 2.52, "RPBE": 2.6, "ωB97M-V on a cluster": 2.83}, "agreement": "The slab's 3 methods with dispersion span 0.17 eV, or 6% of r²SCAN+rVV10's value.", "zero_point_term_to_add_eV": {"r²SCAN+rVV10": -0.05}}, {"quantity": "reverse barrier", "definition": "The energy of the saddle less that of the path's end.", "eV": {"r²SCAN+rVV10": 0.24, "CCSD(T) on a cluster": 0.34, "HSE06-D3(BJ)": 0.2, "rev-vdW-DF2": 0.27, "RPBE": 0.29, "ωB97M-V on a cluster": 0.4}, "agreement": "The slab's 3 methods with dispersion span 0.07 eV, or 29% of r²SCAN+rVV10's value.", "zero_point_term_to_add_eV": {"r²SCAN+rVV10": -0.05}}, {"quantity": "reaction energy", "definition": "The energy of the products apart less that of the surface before the step. It's negative where the step releases energy. The surface after was relaxed from this path's end, and may not be in its lowest form.", "eV": {"r²SCAN+rVV10": 1.18, "CCSD(T) on a cluster": 1.22, "HSE06-D3(BJ)": 1.28, "rev-vdW-DF2": 1.09, "RPBE": 0.7, "ωB97M-V on a cluster": 1.23}, "agreement": "The slab's 3 methods with dispersion agree on the sign, and span 0.19 eV, or 16% of r²SCAN+rVV10's value. RPBE, without dispersion, has the same sign as r²SCAN+rVV10.", "zero_point_term_to_add_eV": {"r²SCAN+rVV10": -0.05}}, {"quantity": "reaction energy before anything leaves", "definition": "The energy of the path's end less that of the surface before the step.", "eV": {"r²SCAN+rVV10": 2.44, "CCSD(T) on a cluster": 2.52, "HSE06-D3(BJ)": 2.43, "rev-vdW-DF2": 2.25, "RPBE": 2.31, "ωB97M-V on a cluster": 2.43}, "agreement": "The slab's 3 methods with dispersion agree on the sign, and span 0.19 eV, or 8% of r²SCAN+rVV10's value. RPBE, without dispersion, has the same sign as r²SCAN+rVV10.", "zero_point_term_to_add_eV": {"r²SCAN+rVV10": 0.0}}, {"quantity": "desorption energy of what leaves", "definition": "The energy of the products apart less that of the path's end. It includes the surface's relaxation afterwards, and no barrier to it was searched for.", "eV": {"r²SCAN+rVV10": -1.27, "CCSD(T) on a cluster": -1.29, "HSE06-D3(BJ)": -1.15, "rev-vdW-DF2": -1.16, "RPBE": -1.61, "ωB97M-V on a cluster": -1.21}, "agreement": "The slab's 3 methods with dispersion agree on the sign, and span 0.12 eV, or 9% of r²SCAN+rVV10's value. RPBE, without dispersion, has the same sign as r²SCAN+rVV10.", "zero_point_term_to_add_eV": {"r²SCAN+rVV10": -0.04}}], "rate_constants": {"about": "log₁₀ of rates in s⁻¹ over one saddle at one site, by harmonic transition-state theory. Each takes its method's energies, and r²SCAN+rVV10's quantum vibrations of the atoms that the zero-point terms cover, with those under 50 cm⁻¹ raised to that. The spread is that of the methods with dispersion. It isn't the whole error, since tunnelling, other paths, anharmonic motion and the other atoms' entropy are left out. None is given where a barrier is too low for the theory, or from a molecule that the method binds by under 3kT. They haven't been checked against measurements, and aren't rates of growth or etching.", "tables": [{"of": "From the surface before the step over the saddle.", "rates": [{"celsius": 400, "log10_per_second": {"r²SCAN+rVV10": -6.7, "CCSD(T) on a cluster": -7.9, "HSE06-D3(BJ)": -6.3, "rev-vdW-DF2": -5.4, "RPBE": -6.0, "ωB97M-V on a cluster": -7.7}, "spread_in_decades": 2.5}, {"celsius": 600, "log10_per_second": {"r²SCAN+rVV10": -2.1, "CCSD(T) on a cluster": -3.0, "HSE06-D3(BJ)": -1.8, "rev-vdW-DF2": -1.1, "RPBE": -1.6, "ωB97M-V on a cluster": -2.9}, "spread_in_decades": 1.9}, {"celsius": 800, "log10_per_second": {"r²SCAN+rVV10": 0.8, "CCSD(T) on a cluster": 0.0, "HSE06-D3(BJ)": 1.0, "rev-vdW-DF2": 1.6, "RPBE": 1.2, "ωB97M-V on a cluster": 0.1}, "spread_in_decades": 1.6}, {"celsius": 1000, "log10_per_second": {"r²SCAN+rVV10": 2.8, "CCSD(T) on a cluster": 2.1, "HSE06-D3(BJ)": 3.0, "rev-vdW-DF2": 3.4, "RPBE": 3.1, "ωB97M-V on a cluster": 2.2}, "spread_in_decades": 1.3}]}]}, "states": {"about": "All of these are r²SCAN+rVV10's, unless a key names another method. An atom's number is its place in the cell, and a bonded neighbour is any atom within about 1.3 times the sum of the covalent radii, which at a saddle can be a mere contact. Energies count from the surface before the step, with any arriving gas far away. An imaginary wavenumber is from DFT's curvature along a direction that the optimiser's model gave, so its size is a lower limit. Stiff vibrations are the harmonic ones above 1300 cm⁻¹, of the atoms around the reacting bonds alone. Bader's charges are left out where their basins were doubtful, and on a slab with covalent bonds between like atoms, where their signs can mislead. Löwdin's are on another scale, and are too positive by the electrons that their orbitals miss, as their mean shows. A slab's gap and edges are those of the whole thin slab at its k-points, surface states and underside included, so they aren't the material's own. Those points omit Γ, so they can overstate even the slab's gap, and serve only to compare states. Where a molecule has no bound empty level, its LUMO is a state of its box. The dipole is the whole cell's, and is positive where its positive end is on top.", "in_order": [{"state": "the surface before the step", "is": "a minimum", "energy_eV": 0.0, "lengths_Å": {"Si305–H303": 5.63, "Si304–Si305": 2.33, "Si28–H303": 1.5}, "stiff_vibrations_per_cm": [2142, 2157, 2162, 2200, 2209, 2215, 2232], "bonded_neighbours_Å": {"Si28": "H303 1.50, Si59 2.34, Si4 2.36, Si60 2.36", "H303": "Si28 1.50", "Si304": "H309 1.48, H310 1.49, Si305 2.33, Si27 2.35", "Si305": "H308 1.48, H306 1.49, H307 1.49, Si304 2.33"}, "loewdin_charges_e": {"Si28": 0.13, "H303": -0.05, "Si304": 0.25, "Si305": 0.4, "mean of all atoms": 0.04}, "gap_eV": {"r²SCAN+rVV10": 1.97, "HSE06-D3(BJ)": 2.43}, "band_edges_from_the_vacuum_eV": {"r²SCAN+rVV10": {"highest_filled": -5.4, "lowest_empty": -3.42}, "HSE06-D3(BJ)": {"highest_filled": -5.65, "lowest_empty": -3.22}}, "dipole_e_Å": 0.43}, {"state": "the path's start", "is": "a minimum", "energy_eV": 0.05, "lengths_Å": {"Si305–H303": 4.8, "Si304–Si305": 2.34, "Si28–H303": 1.5}}, {"state": "the saddle", "is": "a saddle", "energy_eV": 2.69, "lengths_Å": {"Si305–H303": 1.65, "Si304–Si305": 2.67, "Si28–H303": 2.32}, "angles_deg": {"Si304–Si305–H303": 38, "Si28–H303–Si305": 126}, "imaginary_wavenumber_per_cm": 652, "stiff_vibrations_per_cm": [1578, 2125, 2169, 2192, 2269, 2272, 2301], "bonded_neighbours_Å": {"Si28": "Si59 2.35, Si4 2.36, Si60 2.39", "H303": "Si305 1.65, Si304 1.71", "Si304": "H310 1.47, H309 1.49, H303 1.71, Si27 2.35, Si305 2.67", "Si305": "H306 1.47, H307 1.47, H308 1.49, H303 1.65, Si304 2.67"}, "loewdin_charges_e": {"Si28": -0.28, "H303": -0.01, "Si304": 0.47, "Si305": 0.64, "mean of all atoms": 0.04}, "gap_eV": {"r²SCAN+rVV10": 1.49, "HSE06-D3(BJ)": 1.88}, "dipole_e_Å": 0.89}, {"state": "the path's end", "is": "a minimum", "energy_eV": 2.44, "lengths_Å": {"Si305–H303": 1.56, "Si304–Si305": 2.98, "Si28–H303": 3.38}, "stiff_vibrations_per_cm": [1852, 2117, 2187, 2245, 2277, 2289, 2308], "bonded_neighbours_Å": {"Si28": "Si59 2.35, Si4 2.37, Si60 2.39", "H303": "Si305 1.56, Si304 1.74", "Si304": "H310 1.47, H309 1.49, H303 1.74, Si27 2.33", "Si305": "H306 1.47, H307 1.47, H308 1.48, H303 1.56"}, "loewdin_charges_e": {"Si28": -0.29, "H303": -0.1, "Si304": 0.52, "Si305": 0.71, "mean of all atoms": 0.04}, "gap_eV": {"r²SCAN+rVV10": 0.99, "HSE06-D3(BJ)": 1.4}, "dipole_e_Å": 1.08, "other_bonds_since_the_reactants": "H303–Si304 formed"}, {"state": "the surface after the step", "is": "a minimum", "stiff_vibrations_per_cm": [2156, 2164, 2247], "bonded_neighbours_Å": {"Si28": "Si59 2.33, Si4 2.34, Si304 2.41, Si60 2.43", "Si304": "H310 1.48, H309 1.49, Si27 2.41, Si28 2.41"}, "loewdin_charges_e": {"Si28": -0.02, "Si304": 0.33, "mean of all atoms": 0.04}, "gap_eV": {"r²SCAN+rVV10": 1.96, "HSE06-D3(BJ)": 2.42}, "band_edges_from_the_vacuum_eV": {"r²SCAN+rVV10": {"highest_filled": -5.39, "lowest_empty": -3.43}, "HSE06-D3(BJ)": {"highest_filled": -5.64, "lowest_empty": -3.22}}, "dipole_e_Å": 0.43, "other_bonds_since_the_reactants": "Si28–Si304 formed"}, {"state": "the leaving gas", "is": "a molecule of SiH₄", "lengths_Å": {"Si305–H303": 1.48}, "stiff_vibrations_per_cm": [2237, 2242, 2242, 2242], "bonded_neighbours_Å": {"H303": "Si305 1.48", "Si305": "H306 1.48, H308 1.48, H307 1.48, H303 1.48"}, "loewdin_charges_e": {"H303": -0.08, "Si305": 0.56, "mean of all atoms": 0.05}, "homo_lumo_gap_eV": {"r²SCAN+rVV10": 8.81, "HSE06-D3(BJ)": 9.02}}]}, "structures": {"about": "Positions in Å of the reacting groups and the atoms that hold them, with the vacuum along +z. The slab is periodic in its plane, so two bonded atoms may be printed a cell apart. The minima and saddles are r²SCAN+rVV10's.", "the path's start": "Si4 10.81 15.42 14.99; Si27 7.75 13.55 13.82; Si28 11.46 13.50 13.79; Si59 9.60 13.38 12.38; Si60 13.45 13.49 12.50; H303 11.46 12.29 14.68; Si304 7.75 11.99 15.58; Si305 7.80 12.94 17.72; H306 7.77 11.82 18.71; H307 9.05 13.72 17.93; H308 6.63 13.82 17.96; H309 6.52 11.15 15.50; H310 8.95 11.11 15.47", "the saddle": "Si4 10.88 15.41 14.91; Si27 7.85 13.56 13.72; Si28 11.45 13.32 13.95; Si59 9.74 13.43 12.35; Si60 13.39 13.47 12.56; H303 9.96 12.74 15.63; Si304 8.47 11.95 15.31; Si305 10.37 12.28 17.16; H306 11.20 11.11 16.84; H307 11.10 13.53 17.42; H308 9.41 12.01 18.27; H309 7.55 11.71 16.45; H310 9.23 10.74 14.96", "the path's end": "Si4 10.88 15.34 14.91; Si27 7.83 13.53 13.68; Si28 11.46 13.24 13.98; Si59 9.76 13.41 12.37; Si60 13.36 13.48 12.56; H303 9.10 12.89 16.38; Si304 8.30 11.86 15.23; Si305 9.97 12.51 17.62; H306 10.58 11.20 17.35; H307 10.92 13.63 17.67; H308 9.02 12.48 18.74; H309 7.32 11.42 16.27; H310 9.43 10.92 15.10"}, "notes_on_the_results": {"doubts": ["The products apart lie below the path's end, so the surface or the molecule has rearranged, and the desorption energy is no plain binding energy."]}, "run_times": ["relaxations with the learned potential PET-MAD and D3(BJ) (310 atoms): 70 s on 8 vCPUs (AMD EPYC).", "search for the step's paths with the learned potential PET-MAD and D3(BJ) (310 atoms): 6,089 s on 16 vCPUs (AMD EPYC).", "r²SCAN+rVV10 relaxation in our DFT code, with the learned potential PET-MAD choosing the steps, 2 runs (305 to 310 atoms): 396 to 540 s each on 16 vCPUs (AMD EPYC, Intel Xeon).", "a run of our DFT code that needed more memory, 7 runs (305 to 310 atoms): 125 to 501 s each on 16 vCPUs (AMD EPYC, Intel Xeon).", "r²SCAN+rVV10 single point in our DFT code, with a search for lower electronic states, 5 runs (305 to 310 atoms): 178 to 555 s each on 32 vCPUs (AMD EPYC, Intel Xeon).", "r²SCAN+rVV10 search for saddles and their ends in our DFT code, with the learned potential PET-MAD choosing the steps (310 atoms): 8,477 s on 16 vCPUs (AMD EPYC).", "r²SCAN+rVV10 single point in our DFT code, with a search for lower electronic states (310 atoms): 1,222 s on 16 vCPUs (Intel Xeon).", "r²SCAN+rVV10 relaxation of a molecule in our DFT code, with the learned potential PET-MAD choosing the steps (5 atoms): 24 s on 8 vCPUs (AMD EPYC).", "r²SCAN+rVV10 single point of a molecule in our DFT code, with a search for lower electronic states (5 atoms): 28 s on 8 vCPUs (AMD EPYC).", "rev-vdW-DF2 single point of a molecule in our DFT code, with a search for lower electronic states (5 atoms): 22 s on 8 vCPUs (AMD EPYC).", "RPBE single point of a molecule in our DFT code, with a search for lower electronic states (5 atoms): 13 s on 8 vCPUs (AMD EPYC).", "HSE06-D3(BJ) single point of a molecule in our DFT code, with a search for lower electronic states (5 atoms): 23 s on 8 vCPUs (AMD EPYC).", "rev-vdW-DF2 single point in our DFT code, with a search for lower electronic states (310 atoms): 404 s on 32 vCPUs (Intel Xeon).", "RPBE single point in our DFT code, with a search for lower electronic states (310 atoms): 180 s on 16 vCPUs (AMD EPYC).", "HSE06-D3(BJ) single point in our DFT code, with a search for lower electronic states (310 atoms): 45 s on one H200.", "rev-vdW-DF2 single points on 3 structures in our DFT code, with a search for lower electronic states (310 atoms): 360 s on 32 vCPUs (AMD EPYC).", "RPBE single points on 3 structures in our DFT code, with a search for lower electronic states (310 atoms): 679 s on 16 vCPUs (AMD EPYC).", "HSE06-D3(BJ) single points on 3 structures in our DFT code, with a search for lower electronic states (310 atoms): 130 s on one H200.", "r²SCAN+rVV10 force constants by finite differences in our DFT code, 4 runs (305 to 310 atoms): 2,850 to 8,148 s each on 16 vCPUs (AMD EPYC, Intel Xeon, Intel Xeon Platinum 8488C).", "r²SCAN+rVV10 force constants by finite differences in our DFT code (5 atoms): 108 s on 8 vCPUs (Intel Xeon).", "single points of a molecule or a capped cluster in HSE06-D3(BJ), ωB97M-V, r²SCAN+rVV10, in a triple-zeta basis, in our DFT code, 5 runs (5 to 24 atoms): 4 to 45 s each on 8 vCPUs (AMD EPYC 9755).", "CCSD(T) of a molecule or a capped cluster in a triple-zeta basis, with MP2 in a quadruple-zeta one, in our DFT code, 4 runs (19 to 24 atoms): 109 to 634 s each on 16 vCPUs (AMD EPYC, AMD EPYC 9755, Intel Xeon).", "CCSD(T) of a molecule or a capped cluster in a triple-zeta basis, with MP2 in a quadruple-zeta one, in our DFT code (5 atoms): 6 s on 8 vCPUs (AMD EPYC 9755)."]}